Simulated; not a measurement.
{"formula": "Pd4AgS", "space_group": "C2/c", "property": "electric field gradients and quadrupole couplings", "method": {"name": "r²SCAN", "program": "dft", "known_error": "In our tests on 74 crystals, 83 quadrupole couplings of various elements lay typically 10% from the measured ones, and within 25% four times in five, though small ones can be far off."}, "notes": ["The gradients are for atoms at rest. Vzz is the tensor's principal value of largest size. A coupling is the size of eQVzz/h, for the isotope's tabulated quadrupole moment Q (Stone, IAEA, INDC(NDS)-0833, 2021). A site's number counts its element's sites in the structure's order."], "caution": "Some of these results are doubtful; see the notes after them.", "structure": {"cell": {"a": 13.428, "b": 5.316, "c": 5.484, "beta": 101.73}, "sites": [["Pd", "8f", 0.0885, 0.0849, 0.9368], ["Pd", "8f", 0.1774, 0.3861, 0.6057], ["Ag", "4e", 0, 0.4049, 0.25], ["S", "4c", 0.25, 0.25, 0]], "relaxed_in": "r²SCAN", "starting_structure": "a calculated one from the Alexandria database"}, "values": {"sites": {"Pd1": {"Vzz_1e21_V_per_m2": null}, "Pd2": {"Vzz_1e21_V_per_m2": null}, "Ag": {"Vzz_1e21_V_per_m2": 2.08, "asymmetry": 0.38}, "S": {"Vzz_1e21_V_per_m2": 2.1, "asymmetry": 0.45, "Vzz_axis": "at 79° to its shortest bond (to Pd)", "isotope": "33S", "quadrupole_coupling_size_MHz": 3.52, "highest_NQR_line_MHz": 1.82}}}, "ground_state": {"method": "r²SCAN", "program": "dft", "energy_above_hull_meV_per_atom": 78, "magnetic_order": "none"}, "notes_on_the_results": {"notes": ["In 10²¹ V/m², Vzz comes out as +6.15 (asymmetry 0.40) at Pd1 and +3.64 (asymmetry 0.45) at Pd2. That isn't given as a value, since it's what is left of large parts that cancel, on which our codes have disagreed.", "At S, a coarser mesh of k-points changes the gradient by 7%.", "By Löwdin's projections, S's p orbital along the axis of Vzz holds 1.40 electrons, and the two across it 1.45 each on average. These counts move charge from anions to cations, so they compare only between sites with like neighbours, and to about 0.03 electron. In our tests an imbalance of under 0.2 electron followed the gradient poorly.", "At Ag, a coarser mesh of k-points may change the gradient by up to a quarter, or by 0.04 × 10²¹ V/m² where it is small."]}, "run_times": {"this_property": ["r²SCAN single point with electric field gradients, 2 runs (12 atoms): 27 s (480 k-points) and 36 s (960 k-points) on 16 vCPUs (Intel Xeon).", "r²SCAN single point (12 atoms, 480 k-points): 47 s on 16 vCPUs (Intel Xeon).", "Together these used 29 vCPU-minutes."]}}